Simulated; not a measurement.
{"material": "Pnma CaZrO₃(010) on P4/mmm TiAl(110)", "what": "A dielectric film's permittivity, and the inverse capacitance of its ideal interface, calculated in r²SCAN+rVV10", "check_against_measurements": "The interface capacitance from this method failed its check against measurements, so it is only an ideal, abrupt interface's and shouldn't be taken for a real device's. On six measured capacitors it did worse than guessing, being about 60 m²/F too low for two of amorphous Al₂O₃, for which sapphire stood in, and from 7 too low to 9 too high for the others. The permittivities were far better than guessing, but also missed the bars that were set beforehand: the static one through a few crystals with soft modes, and the electronic one narrowly.", "cell": {"method": "Both lattices are from r²SCAN+rVV10 in VASP, and the electrode is strained to fit the film. This is the pair's smallest fit, whose faces needn't be those that would grow. The learned potential PET-MAD, with D3's dispersion, relaxed 32 placings and chose the endings and how the two lie. r²SCAN+rVV10 in our DFT code then relaxed the stack to 0.01 eV/Å, within any symmetry that it nearly had, and with the electrode's last 3 Å held where that potential left it. The DFT runs have no spin. It wasn't searched for unstable modes, and nothing tests whether the two would react.", "film": {"bulk_lattice_lengths_A": [5.766, 7.999, 5.572], "atoms": 70, "thickness_between_outer_atoms_A": 26.3, "plane_at_the_interface_before_relaxing": "2 Zr and 2 O"}, "electrode": {"bulk_lattice_lengths_A": [2.806, 2.806, 4.061], "atoms": 20, "thickness_between_outer_atoms_A": 8.3, "plane_at_the_interface_before_relaxing": "2 Ti and 2 Al", "strain_in_the_plane": "+1.9% and −2.2%"}, "shortest_distance_across": "1.97 Å, from the electrode's Ti to the film's O"}, "definitions": "The permittivity is along the film's normal. For a film of thickness t, 1/C per area is t/(ε ε₀) plus this one interface's inverse capacitance, and a capacitor's other interface adds its own. t counts from where the film would begin if all its atoms had the density of its middle, and each Å by which that plane is moved into the film adds 11.29/ε m²/F. A negative value only means that the film acts thinner than t. The added oxide thickness is the same quantity in Å of SiO₂. The electrode's imperfect screening is included. A small part of that, the Fermi level's rise within its bands, was worked out from its levels outside the program. Here t counts from 1.07 Å above the electrode's highest atom. Our DFT code's own output counts t from the input's dielectric_boundary, midway between the two sides, and lacks that small part, so it prints another value.", "with_relaxed_ions": {"method": "r²SCAN+rVV10, on 5×5 k-points with 0.15 eV of Gaussian smearing. A charged sheet over the film draws in 3×10¹² holes per cm², and the values come from a straight line through the potential's change in the film. The ions relax in its field, at 0 K, with the film free along its normal and in shear but clamped in its plane. Constant forces cancel those that the first relaxation left. Electrons were tried first, with frozen ions, and gave no value.", "program": "Our DFT code (PAW, 500 eV)", "known_error": "The permittivity was a median of 4% from measurements at room temperature, on 39 crystals, but four of the five measured above 30 came out 18 to 110% too high. The inverse capacitance failed its check, and in trials on about 40 stacks a thicker film, a tighter relaxation or an electrode's finer k-mesh moved it by up to 0.8 m²/F, but for one that then fell into another structure.", "warnings": ["Some of these results are doubtful; see the notes after them."], "errors_from_the_lines_bend_and_any_leak_alone": {"permittivity": 0.8, "inverse_capacitance_m2_per_F": 0.06}, "static_permittivity": 47.4, "inverse_interface_capacitance_m2_per_F": 0.8, "added_oxide_thickness_A": 0.3, "notes_on_the_results": {"warnings": ["The gate stack's results may be inaccurate because the permittivity varies by 1.7% near the middle of the film. Use a thicker film of one material.", "So high a permittivity rests on a soft mode, and is very sensitive to the lattice and the temperature."]}}, "with_frozen_ions": {"method": "r²SCAN+rVV10, on 5×5 k-points with 0.15 eV of Gaussian smearing. A charged sheet over the film draws in 3×10¹² holes per cm², and the values come from a straight line through the potential's change in the film. The ions are frozen. Electrons were tried first, with frozen ions, and gave no value.", "program": "Our DFT code (PAW, 500 eV)", "known_error": "The permittivity was 5% too high on average, against 36 measured crystals. This inverse capacitance wasn't compared with measurements. A k-mesh twice as fine moved it by up to 0.3 m²/F on ten electrodes. VASP repeated it within 0.5 on five of the six stacks that had a value in both codes.", "errors_from_the_lines_bend_and_any_leak_alone": {"permittivity": 0.008, "inverse_capacitance_m2_per_F": 0.07}, "electronic_permittivity": 4.23, "inverse_interface_capacitance_m2_per_F": -2.1, "added_oxide_thickness_A": -0.7}, "bulk_crystal": {"method": "The dielectric response of the film's bulk crystal in r²SCAN+rVV10, along the film's normal, at 0 K and in a fixed cell", "program": "our DFT code", "known_error": "Against measurements, the electronic value was 5% too high on average (41 crystals). The static one was a median of 5% off (43), but up to 60% too high where a mode is soft, and over three times too high in rutile.", "warnings": ["Some of these results are doubtful; see the notes after them."], "pressure_at_this_lattice_GPa": -0.7, "static_permittivity": 49.4, "electronic_permittivity": 4.23, "notes_on_the_results": {"warnings": ["The static dielectric tensor may be off by 0.2% because a polar mode is soft. Rerun with .accuracy('high') and without any SCF tolerance, then compare the two tensors."]}}, "structure": {"about": "As relaxed above. The first 70 atoms are the film's.", "cell_in_the_plane_A": [[5.572, 0.0], [0.0, 5.766]], "symbols": "Ca Ca O O O O Zr Zr O O Ca Ca O O O O Zr Zr O O Ca Ca O O O O Zr Zr O O Ca Ca O O O O Zr Zr O O Ca Ca O O O O Zr Zr O O Ca Ca O O O O Zr Zr O O Ca Ca O O O O Zr Zr O O Ti Al Ti Al Ti Al Ti Al Ti Al Ti Al Ti Al Ti Al Ti Al Ti Al", "positions_A": "2.92 0.33 42.32; 5.43 3.21 42.32; 3.33 2.55 42.50; 5.02 5.44 42.50; 1.04 1.74 40.99; 1.73 4.62 40.99; 0.01 -0.01 40.57; 2.76 2.87 40.57; 4.53 3.93 40.14; 3.82 1.04 40.14; 2.85 5.43 38.52; 5.50 2.55 38.52; 2.18 3.10 38.53; 0.59 0.21 38.53; 3.88 1.12 37.01; 4.47 4.01 37.01; 2.78 2.85 36.54; 0.00 -0.03 36.54; 1.69 4.59 36.08; 1.09 1.71 36.08; 2.71 0.27 34.54; 0.07 3.15 34.54; 3.39 2.61 34.55; 4.96 5.49 34.55; 1.09 1.70 33.01; 1.68 4.58 33.01; -0.01 -0.03 32.55; 2.78 2.85 32.55; 4.47 4.00 32.09; 3.88 1.12 32.09; 2.86 5.43 30.55; 5.49 2.55 30.55; 2.17 3.09 30.55; 0.60 0.21 30.55; 3.88 1.12 29.02; 4.47 4.00 29.02; 2.78 2.85 28.56; 0.00 -0.03 28.56; 1.68 4.58 28.10; 1.09 1.70 28.10; 2.70 0.27 26.56; 0.07 3.15 26.56; 3.39 2.61 26.56; 4.96 5.49 26.56; 1.09 1.70 25.03; 1.68 4.58 25.03; -0.01 -0.03 24.57; 2.78 2.85 24.57; 4.47 4.00 24.11; 3.88 1.12 24.11; 2.86 5.44 22.57; 5.49 2.55 22.57; 2.18 3.09 22.57; 0.60 0.21 22.57; 3.89 1.13 21.05; 4.45 4.02 21.05; 2.78 2.85 20.58; -0.01 5.74 20.58; 1.67 4.57 20.11; 1.10 1.69 20.13; 2.67 0.29 18.56; 0.10 3.17 18.55; 3.44 2.59 18.58; 4.91 5.48 18.57; 1.16 1.60 17.17; 1.64 4.50 17.13; -0.02 0.04 16.65; 2.81 2.93 16.63; 4.74 3.76 16.21; 3.64 0.91 16.17; 0.03 3.43 6.00; 0.03 0.54 6.00; 4.22 1.99 7.98; 1.43 1.99 7.94; 0.00 3.46 9.94; 0.06 0.56 9.97; 4.22 2.00 11.99; 1.44 1.99 11.95; 5.35 3.56 14.32; 0.21 0.56 13.78; 2.82 0.54 6.00; 2.82 3.43 6.00; 1.43 4.87 7.98; 4.22 4.87 7.94; 2.87 0.52 9.94; 2.81 3.41 9.97; 1.42 4.87 11.88; 4.22 4.88 12.04; 3.08 0.61 14.31; 2.63 3.42 13.79"}, "run_times": ["structure search with the learned potential PET-MAD and D3 (90 atoms): 157 s on 16 vCPUs (AMD EPYC).", "r²SCAN+rVV10 relaxation of the stack in our DFT code (90 atoms): 370 s on 16 vCPUs (AMD EPYC).", "r²SCAN+rVV10 gating of the stack with frozen ions in our DFT code, 2 runs (90 atoms): 545 to 591 s each on 16 vCPUs (AMD EPYC).", "r²SCAN+rVV10 gating of the stack with relaxed ions in our DFT code (90 atoms): 1,156 s on 32 vCPUs (AMD EPYC).", "r²SCAN+rVV10 dielectric response of the bulk crystal in our DFT code (20 atoms): 109 s on 16 vCPUs (AMD EPYC)."]}